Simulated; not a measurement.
{"formula": "Eu(OH)2·H2O", "space_group": "P2_1/m", "property": "Bader charges", "method": {"name": "r²SCAN, with Bader's analysis of the density", "program": "our DFT code", "known_error": "In our tests on over 100 crystals, our DFT code's and VASP's mean charges of an element differed by 0.01 e in the median, and by about 0.3 e at most, in perchlorates, where our DFT code's match a calculation with all the electrons."}, "notes": ["Sites are numbered by element in the order of the structure's list, and are given only where an element's atoms differ by 0.05 e or more.", "A Bader charge is not an oxidation state: in a salt it's usually smaller, and in an alloy it also counts how the atoms share the space.", "Our own script averages the atoms' charges, and gives any maximum of the density on a bond between two like atoms of a non-metal or metalloid to those atoms.", "Electrons between the atoms, as in an electride, count as an atom's unless the density has a maximum there.", "The remaining notes are on the crystal's structure and ground state.", "r²SCAN can make the volume of a compound of divalent Eu 5% too small.", "Going by its formulas, the lowest mixture of competing phases holds more trivalent Eu than the crystal does. r²SCAN binds that ion too weakly, and so puts the crystal too low against that mixture, by up to about 80 meV per atom.", "r²SCAN can choose the wrong magnetic order in a metal."], "caution": "The crystal's structure or ground state is in some doubt; see the notes after the results.", "structure": {"cell": {"a": 6.107, "b": 3.95, "c": 6.611, "beta": 110.62}, "sites": [["Eu", "2e", 0.1348, 0.25, 0.2825], ["O", "2e", 0.1593, 0.25, 0.6909], ["O", "2e", 0.5842, 0.25, 0.3718], ["O", "2e", 0.8003, 0.25, 0.9281], ["H", "2e", 0.2143, 0.25, 0.8472], ["H", "2e", 0.6394, 0.25, 0.9187], ["H", "4f", 0.3354, 0.5539, 0.6671]], "relaxed_in": "r²SCAN", "starting_structure": "a guess, made by putting other elements into another crystal's structure, and relaxing or resizing it with learned potentials"}, "values": {"mean_charges_e": {"Eu": 1.65, "O": -1.31, "H": 0.57}, "charges_of_unlike_sites_e": {"H1": 0.54, "H2": 0.52, "H3": 0.61}, "mean_basin_volumes_Å3": {"Eu": 18.0, "O": 15.7, "H": 2.4}}, "ground_state": {"method": "r²SCAN", "program": "our DFT code", "energy_above_hull_meV_per_atom": 14, "magnetic_order": "ferromagnetic", "kind_of_order_is_decided_in_this_method": false}, "notes_on_the_results": {"notes": ["The remaining notes are on the crystal's structure and ground state.", "The crystal lies 14 meV per atom above another structure of this formula, one built by analogy in space group Pmc2_1.", "The magnetic order is undecided, since the lowest states are too close to rank with confidence.", "r²SCAN puts europium's filled 4f states too high, which often closes a gap, and then makes its magnetic order unreliable. In that functional the crystal's electrons nearly fill whole bands, so the real one may well be a semiconductor."]}, "run_times": {"this_property": ["Our DFT code, r²SCAN single point with Bader charges (16 atoms, 588 k-points, spin-polarised): 52 s on 16 vCPUs (Intel Xeon)."]}}